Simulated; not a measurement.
{"formula": "YbMnF7", "space_group": "P2_1", "property": "relaxed structure and formation energy", "method": {"name": "r²SCAN+U (U = 1.7 eV on Mn)", "program": "our DFT code", "known_error": "On oxides and halides with a U in our tests, it missed measured formation enthalpies by 0.03 eV per atom and volumes by 1% on average."}, "notes": ["A learned potential took the relaxation's first steps, and DFT finished it. No distortion of lower symmetry was looked for, except any that an order of spins or orbitals brings, so the crystal may be unstable against one.", "The values with spin–orbit coupling rest on a further run, with no atom moved and the spins started along c. All the others leave it out. In our tests on six compounds, our DFT code and VASP differed by 0.01 eV per atom on average in the coupling's effect on the formation energy.", "The hull is built from a list of measured and predicted phases of these elements, in the same method. Most of those were relaxed by a learned potential and then loosely by DFT, which in a few left the potential's cell as it was.", "The energies of the metals with a U, and of O₂, F₂ and Cl₂, each have a shift that is fitted to measured formation enthalpies.", "In our tests on fluorides of Cr and Co, the method favoured the metal's higher valence by about 0.2 eV per metal atom, which bears on the energy above the hull.", "A label such as F1 counts that element's sites, in the structure's order.", "The formation energy is relative to fcc Yb, Mn's fitted energy and F₂'s fitted energy.", "Our list of phases has no other structure of this formula, so none was compared.", "r²SCAN binds trivalent Yb too weakly, by about 0.6 eV for each Yb atom beyond its usual error, and divalent YbCl₂ by 0.4, in our tests against measurement. It also puts Yb's filled 4f levels too high, which narrows the gap of a compound of divalent Yb or closes it.", "Beside the open 4f shell of trivalent Ce, Eu or Yb, the gap in r²SCAN+U usually opens at the 4f levels, and was 4 to 8 times too narrow in our tests on five oxides.", "With spin–orbit coupling a gap in r²SCAN+U is usually too narrow, so it needn't be nearer the real one than the gap without.", "r²SCAN+U can choose the wrong magnetic order, or give one to a crystal that really has none."], "caution": "Some of these results are doubtful; see the notes after them.", "values": {"formation_energy_eV_per_atom": -3.242, "energy_above_hull_meV_per_atom": 0, "band_gap_eV": 1.13, "gap_is_direct": true, "least_direct_gap_eV": 1.13, "density_g_per_cm3": 5.16, "volume_Å3_per_atom": 12.92, "magnetic_order": "ferrimagnetic", "kind_of_order_is_decided_in_this_method": false, "net_moment_μB_per_formula_unit": 2.0, "formation_energy_with_spin_orbit_eV_per_atom": -3.256, "band_gap_with_spin_orbit_eV": 0.81, "dimensions_of_bonding": 3, "is_polar": true, "nearest_neighbours_Å": {"Mn–F": 1.79, "Yb–F": 2.11}, "neighbours": {"Yb": "8 F at 2.11 to 2.44 Å", "Mn": "6 F (1 at 1.79, 4 at 1.81 and 1 at 1.83 Å) [MnF₆ octahedron]", "F1": "2 Yb at 2.11 and 2.14 Å (151° apart)", "F2, F3, F4, F5, F6 and F7": "1 Mn at 1.79 to 1.83 Å and 1 Yb at 2.20 to 2.44 Å"}, "shortest_distances_of_other_pairs_Å": {"Yb–Mn": 3.9}, "lowest_mixture_of_other_formulas": [{"formula": "MnF4", "space_group": "I4_1/a", "share_of_atoms": 0.556, "formation_energy_eV_per_atom": -2.434, "structure_is_from": "the Materials Project"}, {"formula": "YbF3", "space_group": "Pnma", "share_of_atoms": 0.444, "formation_energy_eV_per_atom": -4.139, "structure_is_from": "the Materials Project"}], "energy_above_that_mixture_meV_per_atom": -50}, "structure": {"cell": {"a": 5.696, "b": 5.347, "c": 7.865, "beta": 103.94}, "sites": [["Yb", "2a", 0.1541, 0, 0.1933], ["Mn", "2a", 0.3167, 0.9856, 0.7244], ["F", "2a", 0.0704, 0.3175, 0.0241], ["F", "2a", 0.1188, 0.2543, 0.708], ["F", "2a", 0.0593, 0.7774, 0.6893], ["F", "2a", 0.2842, 0.9932, 0.4892], ["F", "2a", 0.3617, 0.9676, 0.9572], ["F", "2a", 0.4951, 0.2113, 0.2683], ["F", "2a", 0.4148, 0.6826, 0.2482]], "relaxed_in": "r²SCAN+U (U = 1.7 eV on Mn)", "before_relaxation": {"source": "a guess, made by putting other elements into another crystal's structure, and relaxing or resizing it with learned potentials", "space_group": "P2_1", "cell": {"a": 5.747, "b": 5.474, "c": 8.03, "beta": 105.27}, "sites": [["Yb", "2a", 0.1468, 0, 0.2017], ["Mn", "2a", 0.3246, 0.9973, 0.7263], ["F", "2a", 0.0132, 0.2648, 0.0059], ["F", "2a", 0.0951, 0.2322, 0.7035], ["F", "2a", 0.1022, 0.7546, 0.7026], ["F", "2a", 0.2746, 1, 0.4912], ["F", "2a", 0.3823, 0.9951, 0.9542], ["F", "2a", 0.4436, 0.2655, 0.2636], ["F", "2a", 0.4442, 0.7327, 0.2591]]}}, "notes_on_the_results": {"notes": ["The crystal's relaxation moved far from the starting structure.", "Through its 8 F, Yb shares corners with 2 Yb and 6 Mn. Through its 6 F, Mn shares corners with 6 Yb.", "The magnetic order is undecided, since the lowest states are too close to rank with confidence.", "The gap depends on the order: in r²SCAN+U and on the same k-points, another state, with opposed spins and no net moment, has a gap that is 0.10 eV wider.", "Occupations of the d shells' natural orbitals, out of 1 for each spin, with U = 1.7 eV on Mn: Mn, majority 0.99 × 3, 0.40, 0.38 and minority 0.29, 0.28, 0.14 × 2, 0.13.", "The band gap is direct, at the zone-boundary point k = (0.5, 0, 0). Both edges of the gap belong to the majority spin. The valence bands are as high at the zone-boundary point k = (0, 0, 0.5), to within 0.01 eV. Here k is in the reciprocal axes of the conventional cell."]}, "run_times": {"relaxation_and_ground_state": ["The learned potential PET-OMat, first guess at the structure, which DFT may not use (18 atoms): 15 s on 4 vCPUs (AMD EPYC).", "Our DFT code, r²SCAN+U single point, 19 runs: from 32 s (18 atoms, 24 k-points, light settings) to 4.0 min (18 atoms, 24 k-points, spin-polarised, light settings) on 4 vCPUs, summing to 39 min.", "Our DFT code, r²SCAN+U single point, 9 runs (spin-polarised): from 26 s (36 atoms, 15 k-points, light settings) to 7.9 min (36 atoms, 96 k-points) on 16 vCPUs, summing to 25 min.", "Our DFT code, r²SCAN+U single point, 2 runs (36 atoms, spin-polarised): 22 min (96 k-points) and 23 min (100 k-points) on 32 vCPUs (Intel Xeon).", "Our DFT code, r²SCAN+U relaxation (18 atoms, 36 k-points, spin-polarised, 19 steps): 8.5 min on 16 vCPUs (AMD EPYC).", "Our DFT code, r²SCAN+U single point, with its SCF unconverged (36 atoms, 96 k-points, spin-polarised): 15 min on 16 vCPUs (AMD EPYC).", "Our DFT code, r²SCAN+U single point with band energies, 3 runs (18 atoms, spin-polarised): from 77 s (24 k-points, bands at 18 k-points) to 7.1 min (192 k-points, bands at 21 k-points) on 16 vCPUs, summing to 12 min.", "Our DFT code, r²SCAN+U+SOC single point with band energies, 2 runs (18 atoms, 24 k-points): 4.1 min (bands at 18 k-points) and 13 min (with a search for the band edges over many further k-points) on 16 vCPUs (AMD EPYC).", "Together these used 47 vCPU-hours."]}}